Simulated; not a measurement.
{"formula": "Mg3HgS4", "space_group": "P-43m", "property": "point defect", "of": {"defect": "Hg vacancy"}, "method": {"name": "HSE06 supercell at one k-point, with the atoms held where r²SCAN left them after a search in PBEsol, and corrected for its size", "program": "VASP 6.6.1, with our DFT code for the band gap and the permittivities, and pydefect 0.10.1 for the correction", "known_error": "This sort of defect wasn't checked systematically, but donors' levels deeper than 0.1 eV were 0.3 eV from measured ones on average, and anion vacancies' 0.5 eV; it binds localised holes less deeply than our study in r²SCAN, by up to 2 eV in the widest gaps."}, "notes": ["The remaining notes are on the crystal's structure and ground state.", "The gap in r²SCAN is typically 20 to 30% too narrow, by our tests."], "caution": "Some of these results are doubtful; see the notes after them.", "structure": {"cell": {"a": 5.724}, "sites": [["Mg", "3c", 0, 0.5, 0.5], ["Hg", "1a", 0, 0, 0], ["S", "4e", 0.2587, 0.2587, 0.2587]], "relaxed_in": "r²SCAN", "starting_structure": "a calculated one, made by putting other elements into a structure from the Materials Project or the Crystallography Open Database and relaxing it with the learned potential PET-OMat"}, "values": {"stable_charges": null, "transition_levels": null}, "ground_state": {"method": "r²SCAN", "program": "our DFT code", "energy_above_hull_meV_per_atom": 34, "magnetic_order": "none"}, "notes_on_the_results": {"notes": ["Charges from +4 to −2 were calculated, in a supercell of 48 atoms whose images lie 9.9 Å apart. There, at one mean-value k-point, away from Γ, VASP relaxed 43 defect structures with PBEsol, and then, with r²SCAN, the best at each charge that the defect held. A relaxation stops, often at its first step in the second functional, once it is predicted to gain under 4 meV more in the first or 8 meV in the second, and that gain is counted. One that runs out of steps may have up to 50 meV left. The size correction (after Kumagai and Oba) uses a static permittivity of 8.5.", "VASP then ran HSE06 on seven of the defect's structures and on the perfect cell, with the atoms held. Those are the states that were stable in r²SCAN or might become so, and the hybrid hasn't tested any other charge. The valence-band top is the perfect cell's highest level, moved by r²SCAN's step from its k-point to the true top, and the gap of 3.0 eV is HSE06's by our DFT code. These values leave out spin–orbit coupling, which narrows the ground state's gap by 0.02 eV.", "Its levels in HSE06 aren't settled, since not every run finished soundly.", "Counting from the valence-band top, the study from r²SCAN's energies, in the same gap, has (+3/+2) at 0.19 eV; (+2/−1) unsettled at 0.91 eV; (−1/−2) at 1.86 eV. That study's energy at a charge of −1 isn't plain r²SCAN's, whose self-interaction tends to spread a carrier. The trapped hole's energy is taken from its orbital, as calculated in the same structure without that carrier.", "These further numbers aren't settled. By HSE06's own states, at +4, +3, +2, 0, −1 and −2, (+4/+2) lies 0.18 eV above the valence-band top, (+2/0) lies 1.14 eV above the valence-band top, (0/−1) lies 1.36 eV above the valence-band top and (−1/−2) lies 1.41 eV above the valence-band top.", "Another form of this crystal is 4 meV per atom lower, so this one may be unstable to a distortion that this supercell can't hold."]}, "run_times": {"this_property": ["Our DFT code, r²SCAN single point (8 atoms, 54 k-points): 3 s on 4 vCPUs (AMD EPYC 9R45).", "Our DFT code, HSE06 single point with band energies (8 atoms, 54 k-points, bands at 2 k-points): 20 s on 16 vCPUs (AMD EPYC).", "Our DFT code, r²SCAN single point with band energies (8 atoms, 5×5×5 k-mesh, bands at 4 k-points): 5 s on 4 vCPUs (Intel Xeon 6975P-C).", "Our DFT code, r²SCAN DFPT Γ-point phonons, permittivity and Born charges with their ground state (8 atoms, 5×5×5 k-mesh, further k-points of its own for the field's response): 23 s on 16 vCPUs (AMD EPYC).", "pydefect, finite-size charge corrections, 56 runs: 2 to 3 s each on 4 vCPUs, summing to 2.0 min.", "Its runs, timed or not, include those on the perfect crystal, and the semilocal search for the defect's structures."]}}